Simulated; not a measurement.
{"formula": "LaNiC2", "space_group": "Amm2", "property": "sound speeds, the Debye temperature, and rough estimates of the thermal conductivity", "method": {"name": "Christoffel's equation for sound, starting from the crystal as relaxed in AM05", "program": "VASP 6.6.1", "run_in": "AM05", "by_quantity": ["Debye temperature, longitudinal speed of sound, transverse speed of sound: AM05, from the elastic constants"], "in_general": "The elastic constants, from strained cells in the ground state's own method, give the speeds and the Debye temperature. Cahill's model gives the conductivity of a glass, and Slack's formula a rough one for the crystal, with no scattering calculated and the anharmonicity guessed from Poisson's ratio. In our test on 51 measured crystals, with r²SCAN's elastic constants, Slack's was typically off by a factor of 2.6, either way. The ground state's own program gives the stresses. Our own scripts fit the elastic constants to them, and apply the published formulas."}, "values": {"longitudinal_sound_speed_of_a_polycrystal_in_km/s": 6.16, "shear_sound_speed_of_a_polycrystal_in_km/s": 3.51, "Debye_mean_of_the_sound_speeds_in_km/s": 3.87, "highest_sound_speed_in_any_direction_in_km/s": 6.95, "lowest_sound_speed_in_any_direction_in_km/s": 3.15, "acoustic_impedance_of_a_polycrystal_in_MRayl": 42.1, "Debye_temperature_from_the_elastic_constants_in_K": 485, "least_lattice_thermal_conductivity_at_300_K_by_Cahill's_model_in_W/(m_K)": 1.1, "lattice_thermal_conductivity_at_300_K_by_Slack's_formula_in_W/(m_K)": null}, "structure": {"cell": {"a": 3.948, "b": 4.526, "c": 6.028}, "sites": [["La", "2a", 0, 0, 0], ["Ni", "2b", 0.5, 0, 0.3895], ["C", "4e", 0.5, 0.151, 0.7]], "relaxed_in": "AM05", "starting_structure": "a calculated one from the Materials Project"}, "notes_on_the_results": {"notes": ["Sound, from the elastic constants by VASP's AM05: in a polycrystal 6.16 km/s lengthwise and 3.51 in shear, from a bulk modulus of 147 GPa, a shear modulus of 84.2 GPa and a density of 6.83 g/cm³. Its acoustic impedance is 42.1 MRayl.", "The three waves' speeds in km/s are 5.40, 3.50 and 3.21 along a; 6.81, 4.14 and 3.21 along b; 6.13, 4.14 and 3.50 along c. Over all directions they range from 3.15 to 6.95.", "Debye temperature: 485 K, from a mean speed of 3.87 km/s, which is over the single crystal's directions and weights the slowest waves most.", "Cahill's model gives 1.10 W/(m K) at 300 K for the conductivity that its lattice would have as a glass, which is roughly the least that it could have.", "In AM05 it is a metal, whose electrons carry and scatter heat, so Slack's estimate is left out."]}, "run_times": {"this_calculation": ["The learned potential PET-OMat, finite-difference Hessian to precondition DFT's relaxation, 6 runs (4 atoms): 10 to 11 s each on 4 vCPUs (AMD EPYC), summing to 63 s.", "VASP, AM05 relaxation in a fixed cell for the elastic constants, 6 runs (4 atoms, 7,600 k-points): from 41 min (3 steps) to 72 min (4 steps) on 16 vCPUs (AMD EPYC), summing to 5.6 h.", "Together these used 89 vCPU-hours."]}}